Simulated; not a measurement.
{"formula": "LiSi2BO6", "space_group": "Ibam", "property": "effective masses", "method": {"name": "r²SCAN without spin–orbit coupling or phonons, as the bare bands' conductivity masses, averaged over each edge's carriers at 300 K", "program": "The DFT code and BoltzTraP2 26.3.1", "known_error": "We have no test on bands as narrow as its holes', whose masses depend strongly on the functional, and whose real carriers often hop as small polarons, while in our tests the electrons' masses of 12 semiconductors were 8% off HSE06's."}, "notes": ["A carrier's mass is the harmonic mean over directions.", "The distance to the next band is the least at one k-point, among the states within 0.1 eV of the edge.", "Coordinates of k are in the reciprocal axes of the conventional cell.", "The remaining notes are on the crystal's structure and ground state.", "The gap in r²SCAN is typically 20 to 30% too narrow, by our tests."], "caution": "The crystal's structure or ground state is in some doubt; see the notes after the results.", "values": {"electron_mass_mₑ": 0.58, "electron_masses_by_direction_mₑ": {"along b": 0.54, "along c": 0.57, "along a": 0.62}, "electron_density_of_states_mass_mₑ": 0.57, "effective_density_of_conduction_states_at_300_K_per_cm3": 1.1e+19, "conduction_bottom_at": "Γ", "distance_to_the_next_conduction_band_eV": 2.49, "hole_mass_mₑ": 3.1, "hole_masses_by_direction_mₑ": {"along c": 1.8, "along b": 3.0, "along a": 13}, "hole_density_of_states_mass_mₑ": 3.7, "effective_density_of_valence_states_at_300_K_per_cm3": 1.8e+20, "valence_top_at": "zone-boundary point k = (0, 1, 0)", "distance_to_the_next_valence_band_eV": 0.24}, "structure": {"cell": {"a": 5.05, "b": 10.49, "c": 8.563}, "sites": [["Li", "4a", 0, 0, 0.25], ["Si", "8j", 0.2025, 0.3372, 0], ["B", "4b", 0.5, 0, 0.25], ["O", "8j", -0.0018, 0.7821, 0], ["O", "16k", 0.1815, 0.4226, 0.1559]], "relaxed_in": "r²SCAN", "starting_structure": "a calculated one from the Alexandria database"}, "ground_state": {"method": "r²SCAN", "program": "dft", "energy_above_hull_meV_per_atom": 13, "magnetic_order": "none"}, "notes_on_the_results": {"notes": ["The remaining notes are on the crystal's structure and ground state.", "Another structure of this formula, a measured one (COD 1511474) in space group P2_1, lies 12 meV per atom below the crystal."]}, "run_times": {"this_property": ["r²SCAN single point with band energies, 5 runs (20 atoms, 45 k-points): from 7 s (bands at 54 k-points) to 22 s (bands at 320 k-points) on 16 vCPUs (Intel Xeon), summing to 71 s.", "BoltzTraP2, band interpolation and Boltzmann transport (20 atoms, 3 bands, 416 irreducible k-points): 4 s on 4 vCPUs (AMD EPYC).", "Together these used 19 vCPU-minutes."]}}